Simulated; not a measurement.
{"formula": "CaLa3Co", "space_group": "Pm-3m", "property": "optical response and colour of a metal", "method": {"name": "r²SCAN", "program": "dft", "known_error": "In our tests on 21 metals, its reflectance near 633 nm missed the measured one by 4 percentage points in the median, but by 19 to 28 in copper, TiN and AuAl₂, and in an earlier test by 38 in VN."}, "notes": ["The spectrum is that of independent particles, without local fields or spin–orbit coupling. The free electrons' damping isn't calculated, but taken as 0.1 eV. The transitions between bands are smeared by 0.1 eV, and their lifetimes, which would smooth peaks and dips, are left out.", "A reflectance is a flat surface's at normal incidence, and the colour is that of its mirror reflection in daylight. They and ε are means over polarisations. The film is free-standing and has that mean ε, and the sunlight is AM1.5G. The sphere is far smaller than the wavelength, and a value for a range is a mean over photon energy. The dip is the lowest clear local minimum from 390 to 750 nm, and its place is only rough.", "These are the figures of the magnetic order that is given, and can change much with that order. The plasma energy and colour can be far off if the moments are false. r²SCAN misplaces the f levels of La, so the transitions from or to them are unreliable.", "The lowest plasmon is taken as the first energy at which ε₁ rises through zero with an ε₂ under 2, or under 5 if that zero is sharp. The strongest peak of energy loss can lie far higher. Over 8 eV ε₁ often grazes zero, so the plasmon can be many eV wide, and another zero could have counted. Its energy hasn't been tested against measurement.", "The remaining notes are on the crystal's structure and ground state.", "r²SCAN puts the magnetic metals Cr, Fe and Co too low in energy beside many of their compounds, so one that has been made can seem unstable, most of all where that element is among its competing phases.", "r²SCAN can give a metal moments that are too large, or that the real one lacks, and can choose the wrong order."], "values": {"unscreened_plasma_energy_of_free_electrons_eV": 2.26, "lowest_plasmon_eV": 9.66, "interband_onset_eV": null, "reflectance_percent": {"450 nm": 54, "550 nm": 58, "633 nm": 50, "650 nm": 50}, "permittivity_at_633_nm": {"ε1": -0.22, "ε2": 16}, "dip_in_reflectance": {"wavelength_nm": 650, "reflectance_percent": 50}, "interband_ε2": {"0.5 eV": 85, "0.75 eV": 66, "1 eV": 33, "1.25 eV": 20, "1.5 eV": 19, "2 eV": 17, "3 eV": 11, "5 eV": 2.8}, "plasmonic_quality_−ε1/ε2_at_633_nm": 0.01, "colour_CIELAB": {"L*": 80, "a*": -5, "b*": 1, "C*": 5}, "sunlight_absorbed_by_an_opaque_piece_percent": 39, "daylight_through_a_10_nm_film_percent": 26, "absorption_of_a_small_sphere_in_water_um2_per_um3": {"400 to 700 nm": 20, "700 to 1350 nm": 6.8}, "mean_interband_ε2_from_800_to_2500_nm": 42}, "structure": {"cell": {"a": 5.589}, "sites": [["Ca", "1a", 0, 0, 0], ["La", "3c", 0, 0.5, 0.5], ["Co", "1b", 0.5, 0.5, 0.5]], "relaxed_in": "r²SCAN", "starting_structure": "a calculated one from the Alexandria database"}, "ground_state": {"method": "r²SCAN", "program": "dft", "energy_above_hull_meV_per_atom": 73, "magnetic_order": "antiferromagnetic"}, "notes_on_the_results": {"notes": ["With the transitions between bands, the lowest plasmon lies at 9.66 eV, where the mean ε₁ rises through zero and ε₂, with the free electrons' part, is 0.50.", "Up to 8 eV, the mean ε₂ of the transitions between bands has a local peak of 3.3 at 6.4 eV. It is already over 1 at 0.3 eV, the lowest energy that is looked at, so no onset is given. A clear window, in which it stays under 1 just above the plasmon, is looked for only where the plasmon lies under 5 eV.", "The absorption of a small sphere of it in water has no strong, clear peak between 0.5 and 5 eV, but rises to 175 μm² per μm³ by 5 eV. The sphere's plasmon needs ε₁ near −3.5 and a small ε₂."]}, "run_times": {"this_property": ["r²SCAN single point with independent-particle optics (10 atoms, 7×7×7 k-mesh, 247 bands, k·p interpolation between the k-points, spin-polarised): 3.3 min on 4 vCPUs (AMD EPYC)."]}}